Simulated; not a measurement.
{"formula": "C12H11NO3S2", "space_group": "P2_1", "property": "orbital make-up of the electronic states", "method": {"name": "r²SCAN+rVV10, with Löwdin's projections of the states", "program": "our DFT code", "known_error": "In our tests on 61 crystals, our DFT code and VASP agreed within 0.05 eV on a centre and 1 point on a share nine times in ten, but another choice of orbitals often changes a share by 10 to 60% of itself, and typically moves a centre by 0.1 eV, or by 0.3 for an early metal's d and 0.7 for a metal's p."}, "notes": ["Our DFT code projects the states on free atoms' orbitals, made orthogonal by Löwdin's method, and our own script averages over energy, so counts and shares are approximate.", "A shell's centre is the mean energy of the middle 80% of its filled states, over all its element's atoms, and its marks are the means around their 10% and 90% points. Its count includes its share of the bonds, so a formally empty shell has one too.", "Energies are from the valence-band top, and states are counted down to −12 eV. A shell may have gaps between its marks, so its centre is a mean and needn't be a level. Weight in a distant band can pull a mark far out, and the centre too.", "The shares of the highest filled and the lowest empty state are means over any states that are degenerate with them. Those within 0.3 eV can differ, since a flatter band nearby can outweigh that state.", "The rest of the states lies in shells that aren't named, such as most elements' outer s, or in no orbital, as between the atoms.", "The remaining notes are on the crystal's structure and ground state.", "In a crystal of molecules, the gap in r²SCAN+rVV10 was typically 35 to 45% narrower than by G₀W₀ in our tests."], "caution": "Some of these results are doubtful; see the notes after them.", "values": {"filled_shells": {"C 2p": {"electrons_per_atom": 2.7, "centre_eV": -5.19, "lower_mark_eV": -9.5, "upper_mark_eV": -1.5}, "H 1s": {"electrons_per_atom": 0.7, "centre_eV": -5.7, "lower_mark_eV": -9.9, "upper_mark_eV": -3.3}, "O 2p": {"electrons_per_atom": 4.2, "centre_eV": -5.43, "lower_mark_eV": -9.5, "upper_mark_eV": -2.7}, "N 2p": {"electrons_per_atom": 2.8, "centre_eV": -7.04, "lower_mark_eV": -11.3, "upper_mark_eV": -1.8}, "S 3p": {"electrons_per_atom": 4.0, "centre_eV": -2.58, "lower_mark_eV": -6.5, "upper_mark_eV": -0.1}}, "shares_within_0.3_eV_of_the_valence_band_top_percent": {"S 3p": 61, "C 2p": 29, "N 2p": 6, "H 1s": 2, "O 2p": 1, "the rest": 1}, "shares_within_0.3_eV_of_the_conduction_band_bottom_percent": {"C 2p": 48, "S 3p": 30, "N 2p": 9, "O 2p": 1, "H 1s": 1, "the rest": 10}, "shares_of_the_highest_filled_state_percent": {"S 3p": 61, "C 2p": 29, "N 2p": 6, "H 1s": 1, "O 2p": 1, "the rest": 2}, "shares_of_the_lowest_empty_state_percent": {"C 2p": 46, "S 3p": 29, "N 2p": 9, "H 1s": 2, "O 2p": 2, "the rest": 11}}, "structure": {"cell": {"a": 7.045, "b": 12.102, "c": 7.546, "beta": 99.63}, "sites": [["C", "2a", 0.0043, 0, 0.2319], ["C", "2a", 0.0601, 0.247, 0.2337], ["C", "2a", 0.0835, 0.0229, 0.7329], ["C", "2a", 0.1005, 0.584, 0.8628], ["C", "2a", 0.0914, 0.4034, 0.7371], ["C", "2a", 0.1267, 0.5093, 0.3203], ["C", "2a", 0.2565, 0.5775, 0.416], ["C", "2a", 0.2947, 0.5744, 0.9291], ["C", "2a", 0.2881, 0.3904, 0.801], ["C", "2a", 0.3875, 0.4769, 0.8973], ["C", "2a", 0.3889, 0.2848, 0.7716], ["C", "2a", 0.4098, 0.4013, 0.3309], ["H", "2a", 0.0123, 0.337, 0.6614], ["H", "2a", 0.1237, 0.0293, 0.8789], ["H", "2a", 0.1282, 0.0974, 0.6708], ["H", "2a", 0.1567, 0.0105, 0.2816], ["H", "2a", 0.1603, 0.9517, 0.6896], ["H", "2a", 0.2291, 0.6561, 0.4742], ["H", "2a", 0.3705, 0.6422, 1.0029], ["H", "2a", 0.3566, 0.2221, 0.8669], ["H", "2a", 0.3422, 0.253, 0.6361], ["H", "2a", 0.4551, 0.796, 0.2073], ["H", "2a", 0.46, 0.9677, 0.0512], ["O", "2a", -0.0098, 0.1824, 0.0962], ["O", "2a", 0.0701, 0.2318, 0.3912], ["O", "2a", 0.1179, 0.3411, 0.1544], ["N", "2a", 0.2164, 0.4134, 0.277], ["S", "2a", 0.4588, 0.7934, 0.7102], ["S", "2a", 0.4849, 0.5209, 0.4491]], "relaxed_in": "r²SCAN+rVV10", "starting_structure": "a measured one from the Crystallography Open Database"}, "ground_state": {"method": "r²SCAN+rVV10", "program": "our DFT code", "energy_above_hull_meV_per_atom": 282, "magnetic_order": "none"}, "notes_on_the_results": {"notes": ["What a shell has below the lowest energy that is counted, as in the 2s bands of N, O and F, is left out, so its count can be short. That limit may run through a band here, so the marks and centres of N 2p may depend on it.", "The remaining notes are on the crystal's structure and ground state.", "Its volume ends 7% smaller than in the measured structure from which it began. The calculation leaves out thermal and zero-point expansion."]}, "run_times": {"this_property": ["Our DFT code, r²SCAN+rVV10 single point with density of states (58 atoms, 48 k-points, 320-point k-mesh for the density of states): 6.8 min on 16 vCPUs (Intel Xeon)."]}}